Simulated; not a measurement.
{"material": "Nb₅Sb₄ on SiGe(110)", "family": "metallic compounds on silicon and germanium", "design": {"semiconductor": "SiGe", "face": "(110)", "contact": "Nb5Sb4"}, "name": "Nb₅Sb₄ on SiGe(110)", "semiconductor": "SiGe", "semiconductor_face": "(110)", "contact": "Nb5Sb4", "contact_structure": "relaxed from COD 1538078", "contact_space_group": "I4/m", "spin": "none, so any magnetic order is left out", "terminating_element": null, "segregated_element": null, "method": "Periodic cells of alternating semiconductor and contact, each with two interfaces and its own orientation of the contact, which takes the strain. The learned potential PET-MAD chose each cell's endings and arrangement. Our DFT code then relaxed all but the semiconductor's middle in r²SCAN (PAW, 480 eV). A barrier joins r²SCAN's Fermi level to the bulk's HSE06 band edges through the electrostatic potential in that middle, with spin–orbit coupling in the valence edge. It and the interface energy are means of the cell's two interfaces. The interface energy is against the bulk semiconductor and the strained contact, whose strain energy is the learned potential's, at the chemical potentials given, which are in the middle of any range that is left free, and against the pure element for any added atoms. That with no reservoir has each cell at the potentials that favour it least, of those that the two crystals allow. A relaxation has settled once its forces are under 0.12 eV/Å and the next step promises under 0.03 eV, or once they are under 0.35 eV/Å and two steps have gained under 0.03 eV.", "check_against_measurements": {"summary": "This method failed its comparison with measurements on such contacts. Against published barriers of 12 compound contacts on Si and Ge, half of them sputtered nitrides and most with one reading, it was 0.30 eV off (root mean square). The difference between two contacts was 0.36 eV off, which is worse than the 0.26 eV of predicting none, and had the right sign in only 7 of 18 pairs that differ by 0.2 eV or more. Three of the nitrides, including the worst miss, had an amorphous layer at the interface, which the calculation lacks, but it fails without them too. SiGe and interface energies are unchecked. So these values are this method's, and aren't known to be a real contact's.", "properties": {}}, "notes": ["every interface is clean and at 0 K; the search lets the outer 3 to 4 Å of each crystal mix, which for a reactive metal can take up most or all of the contact, as that may be only 11 Å thick", "the search is short and can miss the lowest arrangement, and the barriers have no image lowering or band bending", "the k-mesh is shifted to leave out the zone's centre, so states at a band's very edge aren't sampled; a negative barrier means that the Fermi level lies in the band, and its size is rough", "VASP supplied the band edges' small steps from the k-mesh to the true extrema, and the spin–orbit shift", "SiGe is an ordered crystal, which stands for the alloy with equal parts"], "caution": "Some of these results are doubtful; see the notes after them.", "electron_barrier_eV": 0.7, "hole_barrier_eV": 0.33, "hse06_band_gap_eV": 1.03, "interface_energy_J_per_m2": 0.76, "interface_energy_with_no_reservoir_J_per_m2": 1.07, "values_are": "means over the cells", "cells_without_a_result": 0, "barrier_standard_error_eV": 0.14, "barrier_standard_error_is": "from the 0.14 eV by which such a contact's cells usually scatter", "chemical_potentials_against_the_elements_eV": {"Si": 0.01, "Ge": 0.01, "Nb": -0.33, "Sb": -0.41}, "cells": [{"contact_face": "(110)", "contact_strains_percent": [6.8, 3.1], "area_angstrom2": 87.0, "formula": "Ge53Nb40Sb24Si52", "electron_barrier_eV": 0.7, "hole_barrier_eV": 0.33, "interface_energy_J_per_m2": 0.76, "rough_electron_barriers_at_the_semiconductors_upper_and_lower_faces_from_the_field_in_its_middle_eV": [0.76, 0.64], "k_mesh": [4, 4, 1], "largest_force_eV_per_angstrom": 0.088, "relaxation_settled": true, "thickest_mixed_layer_angstrom": 2.4, "contact_atoms": 64, "contact_atoms_over_3.6_angstrom_from_the_semiconductors": 39, "structure_from_the_learned_potential": {"lattice_angstrom": [[7.841, 5.545, 0.0], [-7.841, 5.545, 0.0], [-3.037, -1.202, 41.664]], "species": ["Sb", "Sb", "Sb", "Nb", "Sb", "Nb", "Nb", "Sb", "Sb", "Nb", "Si", "Nb", "Nb", "Nb", "Nb", "Nb", "Nb", "Nb", "Si", "Ge", "Si", "Ge", "Nb", "Ge", "Si", "Nb", "Ge", "Ge", "Ge", "Si", "Ge", "Si", "Ge", "Ge", "Si", "Si", "Si", "Si", "Si", "Ge", "Si", "Ge", "Ge", "Ge", "Si", "Si", "Si", "Si", "Ge", "Ge", "Ge", "Ge", "Si", "Si", "Si", "Si", "Ge", "Ge", "Ge", "Ge", "Si", "Si", "Si", "Si", "Ge", "Ge", "Ge", "Ge", "Si", "Si", "Si", "Si", "Ge", "Ge", "Ge", "Ge", "Si", "Si", "Si", "Si", "Ge", "Ge", "Ge", "Ge", "Si", "Si", "Si", "Si", "Ge", "Ge", "Ge", "Ge", "Si", "Si", "Si", "Si", "Ge", "Ge", "Ge", "Ge", "Si", "Ge", "Ge", "Si", "Si", "Si", "Ge", "Ge", "Si", "Ge", "Ge", "Ge", "Si", "Ge", "Si", "Si", "Nb", "Ge", "Ge", "Si", "Ge", "Si", "Ge", "Si", "Si", "Nb", "Nb", "Nb", "Nb", "Nb", "Nb", "Nb", "Nb", "Sb", "Sb", "Sb", "Nb", "Nb", "Nb", "Sb", "Sb", "Sb", "Sb", "Sb", "Sb", "Nb", "Nb", "Nb", "Sb", "Sb", "Sb", "Nb", "Nb", "Nb", "Nb", "Nb", "Nb", "Nb", "Nb", "Nb", "Sb", "Sb", "Sb", "Nb", "Nb", "Nb", "Sb", "Sb", "Sb"], "cartesian_positions_angstrom": [[0.186, 7.76, -16.484], [0.405, 0.327, -16.252], [0.669, 4.125, -16.11], [-5.116, 4.082, -16.183], [-2.582, 2.298, -15.899], [-5.145, 7.472, -15.841], [2.766, 6.426, -15.704], [4.624, 4.093, -15.625], [-2.945, 5.685, -14.992], [-0.635, 9.576, -14.425], [1.618, 8.367, -14.329], [-0.203, 2.089, -14.04], [0.032, 6.254, -13.982], [2.194, 4.248, -13.747], [-5.722, 5.524, -13.754], [5.058, 6.079, -13.592], [-3.834, 3.205, -13.52], [-3.603, 7.977, -13.334], [2.519, 6.651, -12.892], [7.485, 5.502, -12.366], [1.878, 2.126, -12.261], [-1.301, 7.893, -12.154], [-2.383, 5.355, -12.116], [0.115, 4.301, -12.052], [-1.872, 2.614, -11.932], [1.11, 8.73, -11.921], [4.107, 4.48, -11.73], [-4.655, 4.398, -11.347], [1.892, 6.992, -9.954], [0.077, 11.015, -9.932], [-1.761, 6.907, -9.849], [0.091, 5.365, -9.822], [1.922, 1.503, -9.856], [5.954, 6.959, -9.776], [3.913, 5.677, -9.721], [-3.883, 5.752, -9.635], [1.956, 8.278, -7.903], [-1.951, 8.334, -7.904], [-1.954, 2.771, -7.82], [0.025, 9.689, -7.898], [1.95, 2.796, -7.85], [3.912, 4.18, -7.852], [-3.923, 4.15, -7.825], [-0.008, 4.134, -7.789], [-3.923, 5.54, -5.876], [0.0, -0.011, -5.911], [0.007, 5.569, -5.876], [3.925, 5.538, -5.873], [1.974, 6.946, -5.893], [-1.962, 6.942, -5.91], [5.884, 6.923, -5.872], [-5.878, 6.929, -5.895], [-1.96, 8.317, -3.921], [1.96, 2.772, -3.921], [1.96, 8.317, -3.921], [-1.96, 2.772, -3.921], [-3.921, 4.158, -3.921], [0.0, 9.703, -3.921], [0.0, 4.158, -3.921], [3.921, 4.158, -3.921], [0.0, 0.0, -1.96], [3.921, 5.545, -1.96], [-3.921, 5.545, -1.96], [0.0, 5.545, -1.96], [-1.96, 6.931, -1.96], [-5.881, 6.931, -1.96], [1.96, 6.931, -1.96], [5.881, 6.931, -1.96], [1.96, 2.772, 0.0], [-1.96, 2.772, 0.0], [-1.96, 8.317, 0.0], [1.96, 8.317, 0.0], [0.0, 9.703, 0.0], [3.921, 4.158, 0.0], [-3.921, 4.158, 0.0], [0.0, 4.158, 0.0], [3.921, 5.545, 1.96], [0.0, 5.545, 1.96], [-7.841, 5.545, 1.96], [-3.921, 5.545, 1.96], [-5.881, 6.931, 1.96], [5.881, 6.931, 1.96], [-1.96, 6.931, 1.96], [1.96, 6.931, 1.96], [-1.96, 2.772, 3.921], [1.96, 8.317, 3.921], [1.96, 2.772, 3.921], [-1.96, 8.317, 3.921], [3.921, 4.158, 3.921], [0.0, 4.158, 3.921], [0.0, 9.703, 3.921], [-3.921, 4.158, 3.921], [0.005, 5.556, 5.858], [-3.917, 5.506, 5.958], [3.89, 5.542, 5.882], [0.01, -0.008, 5.91], [5.866, 6.906, 5.855], [1.965, 6.963, 5.904], [-5.872, 6.912, 5.891], [-1.967, 6.921, 5.86], [-1.958, 8.401, 7.735], [-0.025, 4.074, 7.736], [3.864, 4.112, 7.812], [-2.004, 2.734, 7.812], [2.006, 8.363, 7.891], [1.926, 2.698, 7.888], [0.028, 9.741, 7.935], [-3.903, 4.229, 8.046], [-0.028, 5.618, 9.542], [-1.973, 7.038, 9.643], [5.898, 6.75, 9.66], [2.002, 6.84, 9.75], [3.924, 5.372, 9.848], [1.91, 1.42, 9.952], [-3.863, 5.592, 10.181], [0.019, 10.85, 10.155], [0.098, 8.258, 11.295], [-2.528, 2.724, 11.471], [-0.033, 4.706, 11.685], [-2.437, 7.646, 12.011], [3.972, 4.152, 12.004], [1.699, 2.73, 12.076], [-6.084, 4.624, 12.179], [1.899, 6.707, 12.349], [-0.871, 1.038, 12.724], [-3.36, 4.867, 12.72], [4.399, 6.546, 13.293], [-0.939, 9.749, 13.399], [-0.631, 6.561, 13.547], [-0.901, 3.312, 13.621], [1.805, 4.675, 13.915], [-6.446, 6.551, 13.979], [1.729, 8.434, 14.132], [-3.525, 6.63, 14.966], [-3.488, 3.119, 15.155], [4.396, 4.51, 15.236], [-1.434, 1.02, 15.464], [-1.288, 8.284, 15.764], [-1.343, 4.92, 15.775], [0.782, 2.913, 15.984], [0.747, 10.27, 16.004], [1.018, 6.524, 16.059], [-2.618, 4.752, 18.254], [5.312, 6.585, 18.13], [-2.593, 8.427, 18.249], [-0.36, 2.932, 18.565], [-0.337, 10.257, 18.6], [-0.357, 6.579, 18.541], [1.827, 8.421, 19.093], [1.822, 4.706, 19.072], [-6.042, 6.632, 19.052], [-3.338, 2.84, 20.183], [4.487, 4.793, 20.164], [-3.398, 6.59, 20.215], [-0.887, 1.044, 20.708], [-0.875, 8.451, 20.692], [-0.886, 4.744, 20.703], [1.541, 2.895, 21.254], [-6.207, 4.8, 21.16], [1.611, 6.533, 21.174], [-3.588, 8.482, 22.274], [-3.555, 4.722, 22.307], [4.253, 6.561, 22.357], [-1.441, 2.852, 22.837], [6.459, 4.702, 22.879], [-1.383, 6.666, 22.802], [0.797, 1.004, 23.229], [0.939, 8.464, 23.067], [0.729, 4.77, 23.225]]}, "structure_relaxed_in_r2scan": {"lattice_angstrom": [[7.841, 5.545, 0.0], [-7.841, 5.545, 0.0], [-3.077, -1.154, 41.617]], "species": ["Sb", "Sb", "Sb", "Nb", "Sb", "Nb", "Nb", "Sb", "Sb", "Nb", "Si", "Nb", "Nb", "Nb", "Nb", "Nb", "Nb", "Nb", "Si", "Ge", "Si", "Ge", "Nb", "Ge", "Si", "Nb", "Ge", "Ge", "Ge", "Si", "Ge", "Si", "Ge", "Ge", "Si", "Si", "Si", "Si", "Si", "Ge", "Si", "Ge", "Ge", "Ge", "Si", "Si", "Si", "Si", "Ge", "Ge", "Ge", "Ge", "Si", "Si", "Si", "Si", "Ge", "Ge", "Ge", "Ge", "Si", "Si", "Si", "Si", "Ge", "Ge", "Ge", "Ge", "Si", "Si", "Si", "Si", "Ge", "Ge", "Ge", "Ge", "Si", "Si", "Si", "Si", "Ge", "Ge", "Ge", "Ge", "Si", "Si", "Si", "Si", "Ge", "Ge", "Ge", "Ge", "Si", "Si", "Si", "Si", "Ge", "Ge", "Ge", "Ge", "Si", "Ge", "Ge", "Si", "Si", "Si", "Ge", "Ge", "Si", "Ge", "Ge", "Ge", "Si", "Ge", "Si", "Si", "Nb", "Ge", "Ge", "Si", "Ge", "Si", "Ge", "Si", "Si", "Nb", "Nb", "Nb", "Nb", "Nb", "Nb", "Nb", "Nb", "Sb", "Sb", "Sb", "Nb", "Nb", "Nb", "Sb", "Sb", "Sb", "Sb", "Sb", "Sb", "Nb", "Nb", "Nb", "Sb", "Sb", "Sb", "Nb", "Nb", "Nb", "Nb", "Nb", "Nb", "Nb", "Nb", "Nb", "Sb", "Sb", "Sb", "Nb", "Nb", "Nb", "Sb", "Sb", "Sb"], "cartesian_positions_angstrom": [[0.225, 7.693, -16.46], [0.486, 0.316, -16.233], [0.732, 4.075, -16.119], [-5.095, 4.07, -16.145], [-2.557, 2.251, -15.889], [-5.047, 7.484, -15.835], [2.867, 6.269, -15.714], [4.729, 4.025, -15.526], [-2.926, 5.65, -14.953], [-0.487, 9.567, -14.405], [1.703, 8.219, -14.366], [-0.146, 2.07, -14.011], [0.12, 6.094, -13.999], [2.274, 4.101, -13.734], [-5.655, 5.524, -13.735], [5.199, 6.039, -13.581], [-3.79, 3.137, -13.5], [-3.522, 7.93, -13.231], [2.629, 6.524, -12.862], [7.612, 5.391, -12.277], [1.972, 2.043, -12.129], [-1.144, 7.757, -12.212], [-2.264, 5.249, -12.171], [0.201, 4.148, -12.014], [-1.836, 2.526, -11.892], [1.274, 8.584, -11.953], [4.205, 4.519, -11.719], [-4.589, 4.383, -11.367], [1.894, 6.971, -9.926], [0.033, 11.126, -9.826], [-1.782, 6.891, -9.881], [0.09, 5.342, -9.829], [1.948, 1.49, -9.767], [5.908, 6.992, -9.726], [3.901, 5.649, -9.692], [-3.882, 5.709, -9.606], [1.939, 8.274, -7.881], [-1.95, 8.324, -7.9], [-1.968, 2.787, -7.774], [0.012, 9.689, -7.885], [1.948, 2.817, -7.8], [3.917, 4.17, -7.826], [-3.937, 4.137, -7.791], [-0.023, 4.134, -7.784], [-3.931, 5.547, -5.864], [-0.008, -0.008, -5.904], [0.001, 5.569, -5.875], [3.925, 5.538, -5.862], [1.967, 6.938, -5.884], [-1.966, 6.936, -5.909], [5.875, 6.918, -5.855], [-5.888, 6.925, -5.878], [-1.96, 8.317, -3.921], [1.96, 2.772, -3.921], [1.96, 8.317, -3.921], [-1.96, 2.772, -3.921], [-3.921, 4.158, -3.921], [0.0, 9.703, -3.921], [0.0, 4.158, -3.921], [3.921, 4.158, -3.921], [0.0, 0.0, -1.96], [3.921, 5.545, -1.96], [-3.921, 5.545, -1.96], [0.0, 5.545, -1.96], [-1.96, 6.931, -1.96], [-5.881, 6.931, -1.96], [1.96, 6.931, -1.96], [5.881, 6.931, -1.96], [1.96, 2.772, 0.0], [-1.96, 2.772, 0.0], [-1.96, 8.317, 0.0], [1.96, 8.317, 0.0], [0.0, 9.703, 0.0], [3.921, 4.158, 0.0], [-3.921, 4.158, 0.0], [0.0, 4.158, 0.0], [3.921, 5.545, 1.96], [0.0, 5.545, 1.96], [-7.841, 5.545, 1.96], [-3.921, 5.545, 1.96], [-5.881, 6.931, 1.96], [5.881, 6.931, 1.96], [-1.96, 6.931, 1.96], [1.96, 6.931, 1.96], [-1.96, 2.772, 3.921], [1.96, 8.317, 3.921], [1.96, 2.772, 3.921], [-1.96, 8.317, 3.921], [3.921, 4.158, 3.921], [0.0, 4.158, 3.921], [0.0, 9.703, 3.921], [-3.921, 4.158, 3.921], [0.008, 5.561, 5.852], [-3.924, 5.518, 5.946], [3.895, 5.545, 5.871], [0.01, 0.007, 5.889], [5.863, 6.913, 5.846], [1.965, 6.961, 5.912], [-5.876, 6.92, 5.879], [-1.964, 6.914, 5.853], [-1.943, 8.391, 7.726], [-0.031, 4.086, 7.728], [3.882, 4.104, 7.782], [-2.008, 2.75, 7.784], [1.991, 8.361, 7.904], [1.931, 2.713, 7.87], [0.024, 9.766, 7.912], [-3.916, 4.236, 8.032], [-0.027, 5.601, 9.562], [-1.98, 7.038, 9.648], [5.916, 6.776, 9.635], [2.024, 6.797, 9.765], [3.969, 5.358, 9.806], [1.926, 1.416, 9.93], [-3.858, 5.57, 10.171], [0.032, 10.862, 10.133], [0.112, 8.327, 11.256], [-2.477, 2.719, 11.466], [-0.04, 4.679, 11.699], [-2.381, 7.668, 12.011], [3.999, 4.134, 11.971], [1.751, 2.708, 12.062], [-6.005, 4.604, 12.174], [2.004, 6.804, 12.284], [-0.833, 0.988, 12.724], [-3.223, 4.882, 12.702], [4.453, 6.522, 13.274], [-0.932, 9.726, 13.417], [-0.567, 6.53, 13.541], [-0.878, 3.26, 13.657], [1.823, 4.709, 13.863], [-6.419, 6.544, 13.978], [1.739, 8.428, 14.166], [-3.392, 6.641, 14.92], [-3.488, 3.105, 15.141], [4.422, 4.535, 15.228], [-1.418, 1.046, 15.484], [-1.242, 8.295, 15.764], [-1.306, 4.879, 15.778], [0.865, 2.905, 15.985], [0.802, 10.281, 16.025], [1.054, 6.508, 16.058], [-2.653, 4.738, 18.241], [5.264, 6.588, 18.139], [-2.616, 8.418, 18.241], [-0.369, 2.934, 18.545], [-0.364, 10.254, 18.58], [-0.392, 6.546, 18.52], [1.768, 8.412, 19.017], [1.787, 4.715, 19.026], [-6.095, 6.615, 19.006], [-3.43, 2.844, 20.185], [4.411, 4.776, 20.173], [-3.484, 6.581, 20.216], [-0.88, 1.046, 20.686], [-0.872, 8.416, 20.67], [-0.874, 4.736, 20.676], [1.65, 2.882, 21.207], [-6.118, 4.77, 21.118], [1.72, 6.544, 21.134], [-3.516, 8.468, 22.307], [-3.503, 4.714, 22.32], [4.325, 6.56, 22.355], [-1.395, 2.866, 22.796], [6.506, 4.707, 22.828], [-1.348, 6.619, 22.795], [0.862, 1.009, 23.186], [0.934, 8.45, 23.046], [0.821, 4.766, 23.171]]}}], "notes_on_the_results": {"notes": ["in its cell the two crystals have mixed, so the interface isn't abrupt: the barrier there is that of the mixed layer found, and not of the contact's own crystal and face, and the interface energy includes the heat of that reaction, as far as this thin cell and short search let it go", "the search could add or remove atoms at the chemical potentials given, as if from a reservoir, and the interface energy includes what that gained; had the two crystals been their only source, with pure elements left over, the same cells would give 1.07 J/m², or less if those elements reacted in turn"]}, "run_times": ["structure search with the learned potential PET-MAD (169 atoms): 745 s on 16 vCPUs (AMD EPYC).", "r²SCAN relaxation in our DFT code (169 atoms): 380 s on 16 vCPUs (AMD EPYC).", "r²SCAN single point in our DFT code (169 atoms): 343 s on 60 vCPUs (AMD EPYC)."]}